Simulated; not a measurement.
{"formula": "PbNpOsO6", "space_group": "P-31c", "property": "Mössbauer parameters", "of": {"nucleus": "237Np"}, "method": {"name": "r²SCAN", "program": "dft", "known_error": "In our tests its isomer shifts missed 6 measured ones by 6 mm/s on average, of a range of 92."}, "notes": ["The parameters are for atoms at rest. They are calculated with harder PAW data than usual. Velocities are for the γ ray of 59.54 keV. They are calculated without the U, on the structure and in the magnetic order that r²SCAN+U gave. The coupling is eQVzz, for the ground level's tabulated quadrupole moment Q of +3886 mb (Stone, IAEA, INDC(NDS)-0833, 2021).", "The isomer shift is against NpAl₂, from the density at the nucleus by a straight line that is fitted to the measured shifts of 6 sites. So few sites, of which only one is in a metal, make the known error itself unsure. The one of Np(VI) was missed by 16 mm/s when it was left out of the fit. We haven't compared this nucleus's calculated couplings with measured ones.", "Spin–orbit coupling is left out, which can move the gradients at and beside Pb, Np and Os. In our tests it moved some heavy elements' by next to nothing, and Bi's in Bi₂Se₃ by over half.", "The gradients are those of the magnetic state, whose order, uneven filling of the orbitals or slight distortion can give a site a gradient or an asymmetry that the structure's symmetry forbids.", "The remaining notes are on the crystal's structure and ground state.", "The ground state's moments on neptunium are the spins alone, without the orbital moments that spin–orbit coupling brings. The real moments on neptunium, and their order, may be quite different, or they may vanish.", "With spin–orbit coupling a gap in r²SCAN+U is usually too narrow, so it needn't be nearer the real one than the gap without.", "The magnetic orders were compared without spin–orbit coupling, which is strong on Os, and can change which is lowest.", "r²SCAN+U can choose the wrong magnetic order, or give one to a crystal that really has none."], "caution": "The crystal's structure or ground state is in some doubt; see the notes after the results.", "structure": {"cell": {"a": 5.503, "c": 10.52}, "sites": [["Pb", "2b", 0, 0, 0], ["Np", "2c", "1/3", "2/3", 0.25], ["Os", "2d", "2/3", "1/3", 0.25], ["O", "12i", 0.0263, 0.3801, 0.6468]], "relaxed_in": "r²SCAN+U (U = 1 eV on Np)", "starting_structure": "a calculated one from the Alexandria database"}, "values": {"sites": {"Np": {"isomer_shift_mm_per_s": -32, "quadrupole_coupling_mm_per_s": null}}}, "ground_state": {"method": "r²SCAN+U", "program": "dft", "energy_above_hull_meV_per_atom": 104, "magnetic_order": "antiferromagnetic"}, "notes_on_the_results": {"notes": ["At Np the calculation gives a quadrupole coupling eQVzz of +55.83 mm/s, from Vzz = +28.5 along c and η = 0.41, with Vzz in 10²¹ V/m².", "No quadrupole coupling is given as a value, since the f shell may be partly filled, and this calculation can't be relied on for which of its orbitals are filled.", "No hyperfine field is given, since at Np it usually comes mostly from the 5f electrons' orbital moment, which needs spin–orbit coupling.", "The remaining notes are on the crystal's structure and ground state.", "An order of the f orbitals strains the crystal by up to 0.7% and shifts atoms by up to 0.04 Å, which is averaged out in the structure that is given.", "The electrons with a U may settle in several states, and this is the lowest that a search found in this cell.", "The ground state's band edges weren't searched for again with spin–orbit coupling, so its gap with that may be too wide.", "The crystal has moments on Os, which has no U, and in our tests on such compounds the gap in r²SCAN+U was typically a third of HSE06's."]}, "run_times": {"this_property": ["r²SCAN single point, 2 runs (36 atoms, spin-polarised): 87 s (20 k-points) and 2.8 min (72 k-points) on 16 vCPUs (Intel Xeon).", "r²SCAN single point with electric field gradients (36 atoms, 72 k-points, spin-polarised, 800 eV cutoff): 19 min on 16 vCPUs (Intel Xeon).", "Together these used 6.1 vCPU-hours."]}}